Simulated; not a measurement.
{"formula": "SrBi2O3(TeO3)", "space_group": "R3", "property": "Bader charges", "method": {"name": "r²SCAN, with Bader's analysis of the density", "program": "our DFT code", "known_error": "In our tests on over 100 crystals, our DFT code's and VASP's mean charges of an element differed by 0.01 e in the median, and by about 0.3 e at most, in perchlorates, where our DFT code's match a calculation with all the electrons."}, "notes": ["A Bader charge is not an oxidation state: in a salt it's usually smaller, and in an alloy it also counts how the atoms share the space.", "Our own script averages the atoms' charges, and gives any maximum of the density on a bond between two like atoms of a non-metal or metalloid to those atoms.", "The values leave out spin–orbit coupling.", "The remaining notes are on the crystal's structure and ground state.", "With spin–orbit coupling a gap in r²SCAN is usually too narrow, so it needn't be nearer the real one than the gap without."], "structure": {"cell": {"a": 6.226, "c": 15.644}, "sites": [["Sr", "3a", 0, 0, 0], ["Bi", "3a", 0, 0, 0.2135], ["Bi", "3a", 0, 0, 0.745], ["Te", "3a", 0, 0, 0.5321], ["O", "9b", 0.0258, 0.7615, 0.6013], ["O", "9b", 0.0917, 0.3713, 0.7925]], "relaxed_in": "r²SCAN", "starting_structure": "a calculated one from the Alexandria database"}, "values": {"mean_charges_e": {"Sr": 1.65, "Bi": 1.89, "Te": 2.33, "O": -1.29}, "mean_basin_volumes_Å3": {"Sr": 18.0, "Bi": 21.3, "Te": 18.9, "O": 15.9}}, "ground_state": {"method": "r²SCAN", "program": "our DFT code", "energy_above_hull_meV_per_atom": 106, "magnetic_order": "none"}, "notes_on_the_results": {"notes": ["The remaining notes are on the crystal's structure and ground state.", "Without spin–orbit coupling, a wide gap in r²SCAN of an oxide of Bi is typically within about 10% of the measured edge of absorption."]}, "run_times": {"this_property": ["Our DFT code, r²SCAN single point with Bader charges (10 atoms, 6×6×6 k-mesh): 23 s on 4 vCPUs (Intel Xeon)."]}}